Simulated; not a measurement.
{"formula": "InSb", "space_group": "F-43m", "property": "refractive index and optical absorption", "method": {"name": "r²SCAN+rVV10 by independent particles, moved to HSE06's gap, without excitons, local fields, phonons or spin–orbit coupling", "program": "dft"}, "notes": ["The remaining notes are on the crystal's structure and ground state.", "With spin–orbit coupling a gap in r²SCAN+rVV10 is usually too narrow, so it needn't be nearer the real one than the gap without."], "caution": "Some of these results are doubtful; see the notes after them.", "values": {"refractive_index_at_589_nm": null, "onset_of_direct_absorption_at_1_per_μm_eV": null}, "structure": {"cell": {"a": 6.522}, "sites": [["In", "4a", 0, 0, 0], ["Sb", "4c", 0.25, 0.25, 0.25]], "relaxed_in": "r²SCAN+rVV10", "starting_structure": "a measured one from the Crystallography Open Database"}, "measured": ["The measured electronic permittivity is 15.68, at 300 K (quoted by Skelton et al., arXiv:2005.00277, 2020).", "The measured refractive index is 3.95, for light of 10.06 μm (quoted by Ballard et al., University of Michigan Report 2389-11-S, 1959).", "An index that is measured with visible or near-infrared light lies above its long-wavelength limit, and the more so the nearer the light is to the gap."], "ground_state": {"method": "r²SCAN+rVV10", "program": "dft", "energy_above_hull_meV_per_atom": 0, "magnetic_order": "none"}, "notes_on_the_results": {"notes": ["The unshifted direct gap is under 0.15 eV. The dipoles grow as one over that gap, and a shift doesn't shrink them, so the absorption near the edge can be far too high. So none of the figures in these notes is given as a value.", "Optical spectrum by independent particles, in the DFT code with r²SCAN+rVV10, without excitons, local fields, phonons or spin–orbit coupling. Every transition is moved up by 0.26 eV, which makes the least direct gap 0.37 eV, as in HSE06. That is also its band gap.", "The transition across r²SCAN+rVV10's least direct gap, at Γ, is allowed: its Kane energy 2|p|²/m is 16 eV, as a mean over polarisations. That is summed over the 3 transitions within about 0.03 eV of the lowest.", "Averaged over polarisations, absorption reaches 1 per μm (10⁴ cm⁻¹) at 0.47 eV, which is 0.10 eV above the band gap of 0.37 eV, and 10 per μm at 1.76 eV. At 589 nm (2.10 eV) it is 43 per μm.", "Up to 7 eV, the mean ε₂ has peaks of 16 at 2.2 eV, 27 at 4.0 eV and 11 at 5.3 eV.", "With the ions held, the mean permittivity is 14.41 in the static limit, for a long-wave index of 3.80. At 589 nm the refractive index is 4.57. That photon's energy lies above the direct gap, so the index there is the real part of a complex one, and can change fast with the wavelength. The index doesn't rise from 656 nm to 486, where it is 4.69 and 3.48, so it has no Abbe number.", "Sunlight (AM1.5G) offers 67.4 mA/cm² above the band gap of 0.37 eV, of which a film 500 nm thick on a mirror, with no reflection at its front, absorbs 63.8. With only the radiative loss of a perfect absorber with that gap, the film's efficiency would be 7.5%.", "The shift exceeds the gap that it corrects, so the strength of the absorption near the edge is uncertain.", "The remaining notes are on the crystal's structure and ground state.", "In r²SCAN+rVV10, a gap as narrow as this crystal's is often half the real one, or less."], "on_the_method": {"known_error": "Our tests don't cover a spectrum that fails its checks."}}, "run_times": {"this_property": ["HSE06 single point (2 atoms, 6×6×6 k-mesh): 5 s on 16 vCPUs (Intel Xeon).", "HSE06 single point with band energies, 3 runs (2 atoms, 6×6×6 k-mesh, bands at 2 k-points): 9 to 21 s each on 16 vCPUs (Intel Xeon), summing to 40 s.", "r²SCAN+rVV10 single point with independent-particle optics, 2 runs (2 atoms, 8×8×8 k-mesh): 5 s (1 k-point for the optics, 4 empty bands) and 12 s (13 empty bands) on 4 vCPUs (Intel Xeon).", "Together these used 13 vCPU-minutes."]}}